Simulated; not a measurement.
{"formula": "Rb3LiU3Se8", "space_group": "R-3m", "property": "magnetic ground state among collinear orders", "method": {"name": "r²SCAN+rVV10", "program": "dft", "known_error": "On compounds of Ce, Yb and the actinides in our tests, it told rightly whether a magnet has a net moment or is an antiferromagnet in 29 of 41, and gave moments to 30 of 43 that have no magnetic order. Its competing phases and elements may have used any of our builds. Put on one zero, their energies agreed within 0.13 meV per atom in nine of ten, but about one magnetic run in fifty ended in another state."}, "notes": ["The moments are spins alone, and a site's is that within a sphere whose radius is about 0.4 of its atom's shortest bond.", "A label such as Se1 counts that element's sites, in the structure's order.", "The values with spin–orbit coupling rest on a further run, with no atom moved and the spins started along c. All the others leave it out. A small change in an actinide's spin doesn't show that the coupling matters little.", "A partly filled 5f shell has several states in r²SCAN, and a calculation can end in one that is up to 0.1 eV per atom above the lowest, with another gap and another ranking of the magnetic orders.", "The moments on uranium are the spins alone, without the orbital moment, which opposes the spin and is usually as large or larger. The real moments on uranium, and their order, may be quite different, or they may vanish.", "r²SCAN puts the filled 5f levels of uranium too high and the empty ones too low, so the real gap may be much wider than r²SCAN's."], "caution": "Some of these results are doubtful; see the notes after them.", "values": {"magnetic_order": "ferromagnetic", "kind_of_order_is_decided_in_this_method": false, "net_moment_μB_per_formula_unit": 6.0, "magnetisation_T": 0.15, "site_moments_μB": {"U": 2.01, "Se1": -0.05, "Se2": -0.08}, "with_spin_orbit": {"sizes_of_spin_moments_μB": {"U": 1.87}, "net_spin_moment_μB_per_formula_unit": 5.68}, "without_it_on_the_same_k_points": {"sizes_of_spin_moments_μB": {"U": 2.01}, "net_spin_moment_μB_per_formula_unit": 6.0}}, "structure": {"cell": {"a": 8.366, "c": 23.725}, "sites": [["Rb", "9d", 0.5, 0, 0.5], ["Li", "3a", 0, 0, 0], ["U", "9e", 0.5, 0, 0], ["Se", "6c", 0, 0, 0.2664], ["Se", "18h", 0.1608, 0.8392, 0.6028]], "relaxed_in": "r²SCAN+rVV10", "starting_structure": "a calculated one from the Alexandria database"}, "ground_state": {"method": "r²SCAN+rVV10", "program": "dft", "energy_above_hull_meV_per_atom": 34}, "notes_on_the_results": {"notes": ["By their coarse meshes of k-points, the list's energies can be several meV off.", "The magnetic order is undecided, since the lowest states are too close to rank with confidence. One of them has opposed spins and no net moment, and the values are for another.", "No state is clearly lower than this one, of those found from seven collinear starts. The list's distances and energies, per U, are from rougher runs with fewer k-points, on the structure relaxed from parallel spins. With the full k-points, and relaxed only where that promised a gain, the best other state lies 0.1 meV per U lower. That is so slight that parallel spins are shown by convention. The list leaves out further states, from +36 up."]}}